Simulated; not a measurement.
{"formula": "SnTe2", "space_group": "Pbca", "property": "Mössbauer parameters", "of": {"nucleus": "119Sn"}, "method": {"name": "r²SCAN+rVV10", "program": "dft", "known_error": "In our tests its isomer shifts missed 27 measured ones by 0.12 mm/s on average, and its splittings were typically a quarter off, and too large for tin(II)."}, "notes": ["The parameters are for atoms at rest. Velocities are for the γ ray of 23.87 keV. The splitting has the sign of eQVzz, for the excited level's tabulated quadrupole moment Q of −132 mb (Stone, IAEA, INDC(NDS)-0833, 2021).", "The isomer shift is against CaSnO₃ or SnO₂, from the density at the nucleus by a straight line that is fitted to the measured shifts of 27 sites. How well it ranks similar crystals hasn't been tested.", "Spin–orbit coupling is left out, which can move the gradients at and beside Sn and Te. In our tests it moved some heavy elements' by next to nothing, and Bi's in Bi₂Se₃ by over half.", "The remaining notes are on the crystal's structure and ground state.", "The crystal's structure is within 0.1 Å of space group Pa-3."], "values": {"sites": {"Sn": {"isomer_shift_mm_per_s": 3.64, "quadrupole_splitting_mm_per_s": -0.03, "Vzz_1e21_V_per_m2": 0.34, "asymmetry": 0.4, "Vzz_axis": "at 50° to its shortest bond (to Te)"}}}, "structure": {"cell": {"a": 7.51, "b": 7.566, "c": 7.558}, "sites": [["Sn", "4a", 0, 0, 0], ["Te", "8c", 0.1047, 0.1069, 0.3932]], "relaxed_in": "r²SCAN+rVV10", "starting_structure": "a calculated one from the Open Quantum Materials Database"}, "ground_state": {"method": "r²SCAN+rVV10", "program": "dft", "energy_above_hull_meV_per_atom": 91, "magnetic_order": "none"}, "notes_on_the_results": {"notes": ["By Löwdin's projections, Sn's valence shell holds 1.90 s and 1.98 p electrons, of which the p orbital along the axis of Vzz holds 0.66 electrons, and the two across it 0.66 each on average. These counts move charge from anions to cations, so they compare only between sites with like neighbours, and to about 0.03 electron. In our tests an imbalance of under 0.2 electron followed the gradient poorly. In a few test crystals an s electron was worth about +3.6 mm/s of shift, and a p electron −0.4.", "The remaining notes are on the crystal's structure and ground state.", "Another structure of this formula, one built by analogy with a form of SnS₂, in space group P6_3mc, lies 48 meV per atom below the crystal.", "Spin–orbit coupling takes the ground state's density of states at the Fermi level from 0.17 to 0.23 per eV per atom."]}, "run_times": {"this_property": ["r²SCAN+rVV10 single point with electric field gradients, 2 runs (12 atoms): 12 s (200 k-points) and 27 s (432 k-points) on 16 vCPUs (AMD EPYC).", "r²SCAN+rVV10 single point (12 atoms, 200 k-points): 24 s on 16 vCPUs (AMD EPYC).", "Together these used 17 vCPU-minutes."]}}